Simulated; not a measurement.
{"formula": "PtZn8", "space_group": "I4/mmm", "property": "plasma frequency and Fermi velocity", "method": {"name": "r²SCAN", "program": "The DFT code and BoltzTraP2 26.3.1", "known_error": "In our tests on 28 metals, its plasma frequencies missed the measured ones by 13% in the median and were mostly too high, most of all in the magnets Fe and FeSn, at 1.7 and 2.6 times the measured."}, "notes": ["BoltzTraP2 interpolated the bands from 159 irreducible k-points. The sums over the Fermi surface are at 300 K, without spin–orbit coupling. The plasma frequency is Drude's, unscreened. All electrons are taken to have one mean free path λ, which isn't calculated. Correlations that make electrons heavier are left out."], "values": {"plasma_frequency_eV": 7.5, "rms_fermi_velocity_1e5_m_per_s": 11.6, "resistivity_times_mean_free_path_1e-16_ohm_m2": 10.7, "lowest_plasma_frequency_eV": 7.13, "highest_plasma_frequency_eV": 8.18, "resistivity_times_mean_free_path_along_best_axis_1e-16_ohm_m2": 9.35, "resistivity_times_mean_free_path_along_worst_axis_1e-16_ohm_m2": 11.6}, "structure": {"cell": {"a": 8.165, "c": 3.776}, "sites": [["Pt", "2a", 0, 0, 0], ["Zn", "8h", 0.3331, 0.3331, 0], ["Zn", "8i", 0.3338, 0, 0]], "relaxed_in": "r²SCAN", "starting_structure": "a calculated one from the Alexandria database"}, "ground_state": {"method": "r²SCAN", "program": "dft", "energy_above_hull_meV_per_atom": 62, "magnetic_order": "none"}, "notes_on_the_results": {"notes": ["The plasma frequency is 7.13 eV in the ab plane and 8.18 along c, with a root mean square of 7.50. On their own k-mesh, these sums have 0.22 states per eV and atom at the Fermi level.", "The resistivity times λ is 11.6 × 10⁻¹⁶ Ω m² in the ab plane and 9.35 along c, with a harmonic mean of 10.7."]}, "run_times": {"this_property": ["r²SCAN single point with band energies, 2 runs (9 atoms, 375 k-points): 14 s (bands at 78 k-points) and 22 s (bands at 159 k-points) on 4 vCPUs (AMD EPYC).", "r²SCAN single point with band energies (9 atoms, 375 k-points, bands at 320 k-points): 14 s on 16 vCPUs (AMD EPYC).", "BoltzTraP2, band interpolation and Boltzmann transport, 2 runs (9 atoms, 6 bands): 9 s (159 irreducible k-points) and 10 s (78 irreducible k-points) on 4 vCPUs (AMD EPYC).", "Together these used 7.4 vCPU-minutes."]}}